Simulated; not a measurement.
{"formula": "Na3AgO2", "space_group": "Ibam", "property": "point defect", "of": {"defect": "Ho on Na's site", "site": ["Na", "4a", 0, 0, 0.25]}, "method": {"name": "r²SCAN supercell at one k-point, searched from several starting structures in PBEsol, relaxed in VASP, given its energies by single points in our DFT code, corrected for its size, and set against HSE06's band edges, with the 4f electrons of Ho held in the core, as many as Ho³⁺ has", "program": "VASP 6.6.1 for the supercells' structures, with our DFT code for their energies, our DFT code for the band edges and the permittivity, and pydefect 0.10.1 for the correction", "known_error": "This sort of defect wasn't checked systematically, but donors' levels deeper than 0.1 eV were 0.4 eV from measured ones on average, and anion vacancies' 0.6 eV; any level at which the 4f shell of Ho gains or loses an electron is missing, and so is any charge that needs one; formation energies were 0.5 eV off for Schottky and Frenkel pairs, nearly all in halides, and a like calculation of neutral oxygen vacancies was 0.8 eV off. All those tests but the oxygen vacancies' had VASP's energies for the supercells, and not our DFT code's. The cells weren't relaxed again in our DFT code, which would usually change the energies only slightly."}, "notes": ["Charges from +2 to 0 were calculated, in a supercell of 60 atoms whose images lie 10.2 Å apart. There, at one mean-value k-point, away from Γ, VASP relaxed eleven defect structures with PBEsol, and then, with r²SCAN, the best at each charge that the defect held. A relaxation stops, often at its first step in the second functional, once it is predicted to gain under 4 meV more in the first or 8 meV in the second, and that gain is counted. One that runs out of steps may have up to 50 meV left. The size correction (after Kumagai and Oba) uses a static permittivity of 6.8 to 7.1 by axis. Of two sites it is on the one that is lowest at a charge of +2, by 0.14 eV in PBEsol. Its other charges were started only there, and on another site its levels may differ.", "O₂ is taken as no richer than at 1000 K and 1 bar, and all else is at 0 K.", "The remaining notes are on the crystal's structure and ground state.", "r²SCAN puts Cu's and Ag's filled d levels too high, so such a compound's gap is typically 0.8 to 1.5 eV too narrow, and can close."], "caution": "Some of these results are doubtful; see the notes after them.", "values": {"host_band_gap_eV": 2.28, "stable_charges": [2, 1, 0], "further_charges_may_be_stable": true, "transition_levels": [{"charges": "+2/+1", "above_valence_band_eV": 1.68, "below_conduction_band_eV": 0.59}, {"charges": "+1/0", "above_valence_band_eV": 2.12, "below_conduction_band_eV": 0.16, "kind": "probably a shallow donor"}], "formation_energy_with_fermi_level_at_valence_band_top_eV": {"+2": 1.19, "+1": 2.88, "0": 4.99}, "formation_energy_with_fermi_level_in_mid_gap_eV": 3.47, "growth_for_these_energies": {"favours_the_defect": "most", "chemical_potentials_from_elements_at_0_K_eV": {"Ho": -7.77, "Na": -1.17}, "in_equilibrium_with": ["elemental Ag", "solid Na₂O from the Materials Project", "solid NaHoO₂ from the Materials Project"]}, "unpaired_electrons_outside_4f_shells": {"+2": 0, "+1": 1, "0": 0}}, "structure": {"cell": {"a": 5.432, "b": 10.843, "c": 5.882}, "sites": [["Na", "4a", 0, 0, 0.25], ["Na", "8g", 0, 0.2604, 0.25], ["Ag", "4d", 0.5, 0, 0], ["O", "8j", 0.2258, 0.1353, 0]], "relaxed_in": "r²SCAN", "starting_structure": "a measured one from the Crystallography Open Database"}, "ground_state": {"method": "r²SCAN", "program": "our DFT code", "energy_above_hull_meV_per_atom": 0, "magnetic_order": "none"}, "notes_on_the_results": {"notes": ["Aligned by the mean electrostatic potential, HSE06's valence-band top lies 0.53 eV below r²SCAN's, and its conduction-band bottom 0.20 eV above r²SCAN's, whose gap is 1.55 eV with the supercell's settings. Unless it is said below, a deep level stays put while those edges move, so its depth changes by that edge's shift.", "The formation energies and levels are from single points in our DFT code with r²SCAN, at the same k-point, on the structures that VASP relaxed: the perfect cell's and the defect's at charges of +2, +1 and 0. The elements' energies are our DFT code's too, as the chemical potentials are. The structures, the spins, the orbitals that decide which states count and the relaxation that follows a capture are VASP's. So are r²SCAN's own gap and band edges above. Our DFT code holds the 4f electrons of Ho in the core too, with an f projector that was set by agreement with VASP.", "At a charge of +1 and 0 the electron has a wide orbital made of the band's own states, so that electron's energy is counted from the conduction-band bottom, and moves with it from r²SCAN to HSE06.", "At a charge of +2, it has 4 O at 2.18 Å and 2 Na at 3.13 Å, where Na had 4 O at 2.41 Å and 4 Na at 2.82 to 2.94 Å (of which 2 Na are now 3.03 Å away). At a charge of +1, with one unpaired electron, it has 4 O at 2.17 to 2.20 Å and 1 Na at 3.09 Å, where Na had 4 O at 2.41 Å and 4 Na at 2.82 to 2.94 Å (of which 3 Na are now 3.03 to 3.14 Å away). At a charge of 0, it has 4 O at 2.17 to 2.20 Å and 2 Na at 3.10 to 3.13 Å, where Na had 4 O at 2.41 Å and 4 Na at 2.82 to 2.94 Å (of which 2 Na are now 3.04 Å away).", "The following capture's numbers are only for information, and aren't settled, since a carrier has a wide orbital, which so small a cell confines. At a charge of +1 the defect can capture a hole from the valence-band top, which frees 1.68 eV. The atoms then move, by 0.7 amu^½ Å in mass-weighted distance, and give 0.24 eV to phonons, so the emission peaks at 1.45 eV. Of that relaxation, 0.18 eV is the correction for the cell's size, mostly for the ions' polarisation beyond it. The motion and its forces are only those within the cell. They relax too little within the cell for the phonons' energy to be told from noise, but by a classical estimate the band is 0.26 eV wide at half its height at 300 K. As it came, that energy is 47 meV, for a Huang–Rhys factor of 5.0, which is only for information. The two states' parabolas cross 2.2 eV up, which is the classical barrier to capture without light. Any error in HSE06's gap passes into these energies.", "The 4f electrons of Ho are held in the core, so any band edge, level or trapping that they would bring is left out. No run was made at a negative charge, since the search stops where PBEsol shows no level of the defect's own for more electrons, so such a state isn't ruled out.", "The level (+1/0) is probably shallow, since nearly all of its depth is the correction for the cell's size. Only the nearest neighbours are listed, so longer bonds may be left out.", "The remaining notes are on the crystal's structure and ground state.", "Learned potentials relaxed some other structures of this formula and put them higher, and DFT didn't calculate them, so one may still be lower."]}, "run_times": {"this_property": ["Our DFT code, r²SCAN single point (12 atoms, 72 k-points): 8 s on 4 vCPUs (AMD EPYC).", "Our DFT code, HSE06 single point with band energies (12 atoms, 75 k-points, bands at 1 k-point): 37 s on 16 vCPUs (AMD EPYC).", "Our DFT code, r²SCAN single point with band energies (12 atoms, 135 k-points, bands at 4 k-points): 12 s on 4 vCPUs (AMD EPYC).", "Our DFT code, r²SCAN DFPT Γ-point phonons, permittivity and Born charges with their ground state (12 atoms, 96 k-points, further k-points of its own for the field's response): 38 s on 16 vCPUs (AMD EPYC).", "pydefect, finite-size charge corrections, 10 runs: 2 s each on 4 vCPUs, summing to 20 s.", "Our DFT code, r²SCAN single point, 3 runs (60 atoms, 1 k-point): from 23 s (charged cell) to 40 s (spin-polarised, charged cell) on 16 vCPUs (Intel Xeon), summing to 86 s.", "Our DFT code, r²SCAN single point (60 atoms, 1 k-point): 26 s on 4 vCPUs (Intel Xeon).", "Its runs, timed or not, include those on the perfect crystal, and any on an element, but not those behind its hull of competing phases."]}}